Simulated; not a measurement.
{"formula": "C12H14Cl2", "space_group": "P2_1/c", "property": "band gap under pressure", "method": {"name": "r²SCAN+rVV10, from cells of slightly less and more volume with the shape and atoms relaxed, at 0 K", "program": "dft", "known_error": "In our tests of r²SCAN on nine mostly stiff crystals without moments, the gap's dE/d ln V was on average 1.0 eV from the measured one and its dE/dP 7 meV per GPa, though a soft crystal's error per GPa can be many times that."}, "notes": ["Its molecules, chains or layers are only weakly bound to one another, so the modulus, and any slope per GPa, is rough.", "The remaining notes are on the crystal's structure and ground state.", "In a crystal of molecules, the gap in r²SCAN+rVV10 was typically 35 to 45% narrower than by G₀W₀ in our tests."], "caution": "The crystal's structure or ground state is in some doubt; see the notes after the results.", "structure": {"cell": {"a": 3.866, "b": 12.206, "c": 11.022, "beta": 100.57}, "sites": [["C", "4e", 0.0188, 0.0531, 0.0179], ["C", "4e", 0.2254, 0.0878, 0.1325], ["C", "4e", 0.278, 0.1918, 0.1731], ["C", "4e", 0.4206, 0.0107, 0.2277], ["C", "4e", 0.403, 0.5846, 0.1642], ["C", "4e", 0.5045, 0.2044, 0.2971], ["H", "4e", 0.1164, 0.6166, 0.5418], ["H", "4e", 0.1189, 0.5725, 0.145], ["H", "4e", 0.2413, 0.549, 0.7571], ["H", "4e", 0.2629, 0.7539, 0.2085], ["H", "4e", 0.3657, 0.2469, 0.3617], ["H", "4e", 0.3862, 0.0366, 0.8115], ["H", "4e", 0.5018, 0.0649, 0.4205], ["Cl", "4e", 0.1015, 0.1944, 0.5911]], "relaxed_in": "r²SCAN+rVV10", "starting_structure": "a measured one from the Crystallography Open Database"}, "values": {"gap_slope_with_pressure_meV_per_GPa": -111, "gap_slope_with_log_volume_eV": 1.37, "least_direct_gap_slope_with_log_volume_eV": 1.1, "hydrostatic_bulk_modulus_GPa": 12.3}, "ground_state": {"method": "r²SCAN+rVV10", "program": "dft", "energy_above_hull_meV_per_atom": 140, "band_gap_eV": 2.24, "magnetic_order": "none"}, "notes_on_the_results": {"notes": ["With 2% less and more volume (steps of 0.02 in ln V), and the shape and atoms relaxed, the pressure changes by +0.27 and −0.22 GPa, which is a bulk modulus of 12.3 GPa. Each 1% of volume changes a by 0.47%, b by 0.29% and c by 0.28%, and the angles too.", "The r²SCAN+rVV10 gap changes by −27 meV when squeezed and by +28 meV when stretched, so dE/d ln V is 1.37 eV and dE/dP is −111.0 meV per GPa.", "The least direct gap changes by −22 meV when squeezed and by +21 meV when stretched, so its dE/d ln V is 1.10 eV and its dE/dP is −89.0 meV per GPa.", "The remaining notes are on the crystal's structure and ground state.", "Its volume ends 10% smaller and its cell's a ends 7% shorter than in the measured structure from which it began. The calculation leaves out thermal and zero-point expansion."]}, "run_times": {"this_property": ["r²SCAN+rVV10 relaxation in a fixed cell, 9 runs (56 atoms, 90 k-points): from 14 s (1 step) to 60 s (7 steps) on 16 vCPUs (Intel Xeon), summing to 5.4 min.", "r²SCAN+rVV10 single point with band energies, 3 runs (56 atoms, 20 k-points, bands at 34 k-points): 9 to 11 s each on 16 vCPUs (Intel Xeon), summing to 30 s.", "Together these used 94 vCPU-minutes."]}}